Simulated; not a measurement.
{"formula": "Sr4Se3S", "space_group": "P4/mmm", "property": "point defect", "of": {"defect": "F on S's site"}, "method": {"name": "DD-RSH-CAM supercell at one k-point, with the atoms held where r²SCAN+rVV10 left them after a search in PBEsol, and corrected for its size", "program": "VASP 6.6.1, with our DFT code for the band gap and the permittivities, and pydefect 0.10.1 for the correction", "known_error": "Seventeen donors' levels were 0.19 eV from measured ones on average, but the six deeper than 0.1 eV were 0.4 off and the worst 1.7."}, "notes": ["Charges from +1 to −1 were calculated, in a supercell of 48 atoms whose images lie 9.8 Å apart. There, at one mean-value k-point, away from Γ, VASP relaxed 13 defect structures with PBEsol, and then, with r²SCAN+rVV10, the best at each charge that the defect held. A relaxation stops, often at its first step in the second functional, once it is predicted to gain under 4 meV more in the first or 8 meV in the second, and that gain is counted. One that runs out of steps may have up to 50 meV left. The size correction (after Kumagai and Oba) uses a static permittivity of 10.3 to 10.5 by axis.", "Only the nearest neighbours are listed, so longer bonds may be left out.", "The remaining notes are on the crystal's structure and ground state.", "The gap in r²SCAN+rVV10 is typically 20 to 30% too narrow, by our tests."], "caution": "Some of these results are doubtful; see the notes after them.", "values": {"host_band_gap_eV": 3.79, "stable_charges": [1, 0], "transition_levels": [{"charges": "+1/0", "above_valence_band_eV": null, "below_conduction_band_eV": null}]}, "structure": {"cell": {"a": 4.377, "c": 12.371}, "sites": [["Sr", "1a", 0, 0, 0], ["Sr", "1b", 0, 0, 0.5], ["Sr", "2h", 0.5, 0.5, 0.2549], ["Se", "1c", 0.5, 0.5, 0], ["Se", "2g", 0, 0, 0.2516], ["S", "1d", 0.5, 0.5, 0.5]], "relaxed_in": "r²SCAN+rVV10", "starting_structure": "a calculated one from the Open Quantum Materials Database"}, "ground_state": {"method": "r²SCAN+rVV10", "program": "our DFT code", "energy_above_hull_meV_per_atom": 8, "magnetic_order": "none"}, "notes_on_the_results": {"notes": ["VASP then ran DD-RSH-CAM on three of the defect's structures and on the perfect cell, with the atoms held. Those are the states that were stable in r²SCAN or might become so, and the hybrid hasn't tested any other charge. The valence-band top is the perfect cell's highest level, moved by r²SCAN's step from its k-point to the true top, and the gap of 3.8 eV is DD-RSH-CAM's by our DFT code. DD-RSH-CAM's share of exact exchange falls from 100% at short range to 22% at long range, which is the inverse of the crystal's electronic permittivity, and is half way between at 0.4 Å.", "A carrier that is widely spread in r²SCAN isn't shown to be localised in the hybrid. In so small a cell its exchange with itself and the size correction then make its level too deep, so that isn't settled.", "As the Fermi level rises through the gap, the defect's charge goes from +1 to 0. (+1/0) isn't settled, and came out 3.44 eV above the valence-band top and 0.36 eV below the conduction-band bottom. No negative state was found to be stable in the gap (though the crossing (0/−1) lies only 0.33 eV inside the conduction band).", "Counting from the valence-band top, the study from r²SCAN+rVV10's energies, in HSE06's gap of 3.1 eV, has (+1/0) not settled.", "At a charge of +1, it has 3 Sr at 2.56 to 2.59 Å, where S had 6 Sr at 3.03 to 3.09 Å (of which 3 Sr are now 3.77 to 3.94 Å away), and lies 0.9 Å off the site. At a charge of 0, with one unpaired electron and 64% of the atoms' spin on three Sr and one F, it has 3 Sr at 2.45 Å, where S had 6 Sr at 3.03 to 3.09 Å (of which 3 Sr are now 4.05 to 4.21 Å away), and lies 1.4 Å off the site.", "At a charge of 0 the structure wasn't relaxed in the hybrid, and may spread the electron too far in so polar a crystal, so its level may be deeper.", "Another form of this crystal is 4 meV per atom lower, so this one may be unstable to a distortion that this supercell can't hold."]}, "run_times": {"this_property": ["Our DFT code, r²SCAN DFPT permittivity and Born charges with their ground state (8 atoms, 72 k-points, further k-points of its own for the field's response): 9 s on 16 vCPUs (AMD EPYC).", "Our DFT code, RPA@r²SCAN dielectric matrix at one q-point with its ground state (8 atoms, 4 k-points, 988 empty bands, 150 eV screening cutoff): 29 s on 16 vCPUs (Intel Xeon).", "Our DFT code, DD-RSH-CAM single point (8 atoms, 36 k-points): 32 s on 16 vCPUs (Intel Xeon).", "Our DFT code, r²SCAN single point, 2 runs (8 atoms): 12 s (36 k-points) and 19 s (144 k-points) on 4 vCPUs (Intel Xeon).", "Our DFT code, r²SCAN single point with band energies, 3 runs (8 atoms): from 10 s (36 k-points, bands at 8 k-points) to 16 s (36 k-points, bands at 40 k-points) on 4 vCPUs (Intel Xeon), summing to 39 s.", "Our DFT code, HSE06 single point (8 atoms, 36 k-points): 24 s on 16 vCPUs (Intel Xeon).", "Our DFT code, r²SCAN DFPT Γ-point phonons, permittivity and Born charges with their ground state (8 atoms, 72 k-points, further k-points of its own for the field's response): 55 s on 16 vCPUs (Intel Xeon).", "pydefect, finite-size charge corrections, 16 runs: 2 to 3 s each on 4 vCPUs, summing to 36 s.", "Its runs, timed or not, include those on the perfect crystal, and the semilocal search for the defect's structures."]}}